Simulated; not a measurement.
{"formula": "Cs5SiP3", "space_group": "Pnma", "property": "spin–orbit splittings at the band edges", "method": {"name": "r²SCAN with spin–orbit coupling", "program": "dft", "known_error": "In our tests on 11 semiconductors with no atom heavier than tellurium, r²SCAN's split-off energies were typically 5% under the measured ones (in Carrier and Wei, arXiv:cond-mat/0403409), while its gaps are usually too narrow, and its spin splittings have had only one test against measurement (Sakano et al., arXiv:1205.3005)."}, "notes": ["The bands, and so the gap, were made self-consistent with spin–orbit coupling, with no atom moved.", "The crystal has an inversion, which with time reversal keeps every level twofold, so no band's spins are split.", "Coordinates of k are in the reciprocal axes of the conventional cell."], "caution": "The crystal's structure or ground state is in some doubt; see the notes after the results.", "values": {"r²SCAN_gap_without_the_coupling_eV": 1.09, "r²SCAN_gap_with_the_coupling_eV": 1.1, "valence_top_at": "near k = (0, 0, 0.33)", "conduction_bottom_at": "near k = (0, 0.46, 0)", "valence_spin_splitting_meV": 0, "valence_spin_splitting_coefficient_α_eV_Å": 0, "conduction_spin_splitting_meV": 0, "conduction_spin_splitting_coefficient_α_eV_Å": 0}, "structure": {"cell": {"a": 14.034, "b": 5.961, "c": 15.394}, "sites": [["Cs", "4c", 0.0468, 0.25, 0.1543], ["Cs", "4c", 0.0625, 0.25, 0.4529], ["Cs", "4c", 0.1199, 0.25, 0.6884], ["Cs", "4c", 0.2762, 0.25, 0.2966], ["Cs", "4c", 0.3543, 0.25, 0.5513], ["Si", "4c", 0.2604, 0.25, 0.9367], ["P", "4c", 0.1062, 0.25, 0.9152], ["P", "4c", 0.3066, 0.25, 0.0723], ["P", "4c", 0.3634, 0.25, 0.8292]], "relaxed_in": "r²SCAN+rVV10", "starting_structure": "a measured one from the Crystallography Open Database"}, "ground_state": {"method": "r²SCAN+rVV10", "program": "dft", "energy_above_hull_meV_per_atom": 0, "magnetic_order": "none"}, "notes_on_the_results": {"notes": ["Without the coupling, neither edge is a threefold level that lies clear of the other bands, so no split-off energy is given.", "The remaining notes are on the crystal's structure and ground state.", "At its size, the gap in r²SCAN+rVV10 is typically 20 to 40% too narrow, by our tests, and can be under half the real one."]}, "run_times": {"this_property": ["r²SCAN single point (36 atoms, 8 k-points): 29 s on 4 vCPUs (AMD EPYC).", "r²SCAN single point (36 atoms, 32 k-points): 19 s on 16 vCPUs (AMD EPYC).", "r²SCAN single point with band energies, 3 runs (36 atoms, 8 k-points): from 26 s (bands at 21 k-points) to 41 s (bands at 24 k-points) on 16 vCPUs (AMD EPYC), summing to 95 s.", "r²SCAN+SOC single point with band energies (36 atoms, 8 k-points, with a search for the band edges over many further k-points): 2.0 min on 16 vCPUs (AMD EPYC).", "Together these used 64 vCPU-minutes."]}}